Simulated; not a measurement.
{"formula": "AgAuF3", "space_group": "Pmmn", "property": "lattice thermal conductivity", "of": {"temperature_K": 300}, "method": {"name": "harmonic phonons by finite displacements in r²SCAN", "program": "Our DFT code for the forces and phonopy 4.13 for the interpolation, with our own scripts for the force constants and sums", "known_error": "In our tests of r²SCAN, 11 of 136 crystals with a measured structure had an imaginary mode, and in 7 crystals whose lowest mode was at 20i to 73i cm⁻¹, VASP's lay within 9 cm⁻¹ of it."}, "notes": ["Wavevectors q are in the reciprocal axes of the conventional cell.", "The values leave out spin–orbit coupling.", "The remaining notes are on the crystal's structure and ground state.", "r²SCAN can choose the wrong magnetic order, or give one to a crystal that really has none."], "caution": "Some of these results are doubtful; see the notes after them.", "structure": {"origin_choice": 2, "cell": {"a": 5.296, "b": 6.574, "c": 4.283}, "sites": [["Ag", "2a", 0.25, 0.25, 0.1024], ["Au", "2b", 0.25, 0.75, 0.6079], ["F", "2b", 0.25, 0.75, 0.1112], ["F", "4e", 0.25, 0.0541, 0.6162]], "relaxed_in": "r²SCAN", "starting_structure": "a calculated one from the Alexandria database"}, "values": {"conductivity_W_per_m_K": null}, "ground_state": {"method": "r²SCAN", "program": "our DFT code", "energy_above_hull_meV_per_atom": 122, "magnetic_order": "antiferromagnetic"}, "notes_on_the_results": {"notes": ["No conductivity was calculated, since the Boltzmann equation needs every phonon to be real.", "There are imaginary modes at 2 of the 8 wavevectors that were calculated. The lowest calculated mode is 45i cm⁻¹ at q = (0, 0, 1/2). It has 53% of its kinetic energy on Ag and 47% on F, and moves the atoms mostly along b. F moves furthest. So the crystal would distort at 0 K, unless zero-point motion prevents it. Heat can make such a structure stable, which harmonic phonons can't show.", "The remaining notes are on the crystal's structure and ground state.", "The crystal's relaxation began in space group P2_1/m with 10 atoms in the primitive cell, and ended within 0.03 Å of the higher symmetry of space group Pmmn.", "In r²SCAN, a gap as narrow as this crystal's is often half the real one, or less."]}, "run_times": {"this_property": ["Our DFT code, r²SCAN single point, 46 runs (spin-polarised): from 23 s (20 atoms, 192 k-points) to 4.5 min (40 atoms, 96 k-points) on 16 vCPUs, summing to 77 min.", "Our DFT code, PBEsol+U single point, 4 runs (20 atoms, spin-polarised): from 17 s (36 k-points) to 42 s (24 k-points, light settings) on 4 vCPUs (Intel Xeon), summing to 97 s.", "Our DFT code, PBEsol+U single point (20 atoms, 192 k-points, spin-polarised): 32 s on 16 vCPUs (Intel Xeon).", "Our DFT code, PBEsol+U search for the lowest filling of the orbitals, 2 runs (20 atoms, 12 k-points, spin-polarised, light settings): 16 to 18 s each on 4 vCPUs (Intel Xeon).", "Our DFT code, PBEsol+U relaxation, 2 runs (20 atoms, spin-polarised): 18 s (72 k-points, 8 steps) and 20 s (120 k-points, 2 steps) on 16 vCPUs (AMD EPYC).", "Our DFT code, PBEsol+U single point with band energies, 6 runs (20 atoms, 120 k-points, spin-polarised): from 16 s to 28 s (both of those: bands at 24 k-points) on 16 vCPUs, summing to 2.0 min.", "Our DFT code, PBEsol+U DFPT permittivity and Born charges with their ground state (20 atoms, 120 k-points, spin-polarised): 17 min on 32 vCPUs (Intel Xeon).", "phonopy, phonon spectrum and thermal properties from given force constants (10 atoms): 2 s on 4 vCPUs (AMD EPYC).", "phonopy, phonon density of states from given force constants (10 atoms): 2 s on 4 vCPUs (AMD EPYC).", "Together these used 30 vCPU-hours."]}}